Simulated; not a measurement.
{"formula": "Li2Nb4O11", "space_group": "C2/m", "property": "Seebeck coefficient against doping and temperature", "of": {"carriers": "electrons"}, "method": {"name": "Boltzmann equation at a constant relaxation time, on HSE06's bands with spin–orbit coupling, as our own script fitted them to its levels and r²SCAN's", "program": "The DFT code and BoltzTraP2 26.3.1", "known_error": "In our only tests with gaps over 1 eV in r²SCAN, on three oxides and TiCoSb, whose gaps reach 2.2 eV, it fell short of all 14 measured coefficients, typically by a third. Our checks add no k-points between the lines that a note describes, so a value can occasionally be off by several times what they show, above all where many bands cross near an edge, as in a supercell."}, "notes": ["Each mass is that of one parabolic band with as many electrons and the same conductivity or Seebeck coefficient.", "While one sign of carrier conducts, the coefficient depends on how the relaxation time changes with energy, and not on its length. The second set of values has scattering in proportion to the density of states, which in doped crystals missed measurements by more, nearly always falling short, and sometimes had the wrong sign.", "The highest power factor is sought among the dopings of 10¹⁷ to 10²¹ per cm³ that give the coefficient the carriers' own sign, and leave the Fermi level within 0.5 eV of the gap.", "Doping only moves the Fermi level in the static crystal's bands, which is crude at 10²¹ per cm³. Phonon drag and polarons are left out, and whether the crystal can be so doped or so heated isn't calculated.", "The remaining notes are on the crystal's structure and ground state.", "In a wide-gap oxide of Ti, V, Nb, Ta, Mo or W, the gap in r²SCAN+rVV10 is typically 0 to 15% below the measured edge of absorption, by our tests."], "caution": "Some of these results are doubtful; see the notes after them.", "values": {"net_doping_per_cm3": [1e+18, 1e+19, 1e+20, 1e+21], "seebeck_coefficient_microvolt_per_K": {"300 K": [-608, -410, -213, -48], "600 K": [-670, -471, -273, -82], "900 K": [-700, -502, -303, -104]}, "seebeck_coefficient_with_scattering_by_density_of_states_microvolt_per_K": {"300 K": [-595, -396, -199, -61], "600 K": [-667, -469, -273, -106], "900 K": [-712, -514, -317, -130]}, "seebeck_coefficient_by_axis_microvolt_per_K": {"best conducting": {"300 K": [-613, -415, -219, -56], "600 K": [-679, -480, -282, -90], "900 K": [-709, -511, -312, -111]}, "second": {"300 K": [-591, -392, -193, 19], "600 K": [-626, -428, -227, -1], "900 K": [-643, -444, -243, -18]}, "third": {"300 K": [null, null, null, null], "600 K": [null, null, null, null], "900 K": [null, null, null, null]}}, "conductivity_over_relaxation_time_1e18_per_ohm_m_s": {"300 K": [0.018, 0.18, 1.8, 15], "600 K": [0.017, 0.17, 1.6, 14], "900 K": [0.015, 0.15, 1.5, 13]}, "conductivity_over_relaxation_time_by_axis_1e18_per_ohm_m_s": {"best conducting": {"300 K": [0.043, 0.43, 4.3, 40], "600 K": [0.041, 0.41, 4.1, 39], "900 K": [0.04, 0.4, 3.9, 37]}, "second": {"300 K": [0.012, 0.12, 1.1, 4.8], "600 K": [0.0084, 0.083, 0.79, 3.8], "900 K": [0.0061, 0.061, 0.57, 3.0]}, "third": {"300 K": [null, null, null, null], "600 K": [null, null, null, null], "900 K": [null, null, null, null]}}, "fermi_level_above_the_conduction_band_bottom_eV": {"300 K": [-0.13, -0.07, 0.0, 0.14], "600 K": [-0.3, -0.18, -0.05, 0.14], "900 K": [-0.48, -0.31, -0.12, 0.13]}, "conductivity_mass_in_electron_masses": {"300 K": [1.5, 1.5, 1.6, 1.9], "600 K": [1.7, 1.7, 1.7, 2.0], "900 K": [1.8, 1.9, 1.9, 2.1]}, "seebeck_mass_in_electron_masses": {"300 K": [2.4, 2.4, 2.3, 1.6], "600 K": [2.0, 2.0, 1.9, 1.4], "900 K": [1.7, 1.7, 1.6, 1.3]}, "highest_power_factor_over_relaxation_time_1e10_W_per_m_K2_s": {"300 K": 8.7, "600 K": 15, "900 K": 20}, "doping_at_that_power_factor_per_cm3": {"300 K": 2e+20, "600 K": 3e+20, "900 K": 4e+20}, "seebeck_coefficient_at_that_power_factor_microvolt_per_K": {"300 K": -169, "600 K": -176, "900 K": -184}, "gap_of_these_bands_eV": 4.12}, "structure": {"cell": {"a": 15.496, "b": 3.727, "c": 11.072, "beta": 133.59}, "sites": [["Li", "4i", 0.1476, 0, 0.8539], ["Nb", "4i", 0.1709, 0, 0.1832], ["Nb", "4i", 0.3867, 0, 0.6141], ["O", "2a", 0, 0, 0], ["O", "4i", 0.1585, 0, 0.3914], ["O", "4i", 0.2179, 0, 0.0765], ["O", "4i", 0.3433, 0, 0.4117], ["O", "4i", 0.3391, 0, 0.7653], ["O", "4i", 0.4564, 0, 0.2345]], "relaxed_in": "r²SCAN+rVV10", "starting_structure": "a calculated one from the Alexandria database"}, "ground_state": {"method": "r²SCAN+rVV10", "program": "dft", "energy_above_hull_meV_per_atom": 100, "magnetic_order": "none"}, "notes_on_the_results": {"notes": ["The bands are r²SCAN's, corrected by a fit to HSE06's own levels at 42 k-points. Near the edges the fit misses a point that is left out of it by about 2 meV, on average.", "The bands have a gap of 4.12 eV, against a gap of 3.10 eV in r²SCAN with spin–orbit coupling.", "Within 0.3 eV of their bottom, the conduction bands have minima at the zone-boundary point k = (1, 0, 0) (one valley). Here k is in the reciprocal axes of the conventional cell. Valleys with a barrier of under 15 meV between them count as one. Where two bands cross, the interpolation can make the crossing look like a valley.", "The sums count the calculated bands' states within 1.2 eV of the band edges, with BoltzTraP2's limit on the Fermi function's argument (fd._FD_XMAX) set to 60. For the second set, our script finds the mean squared velocity at each energy in bins of 0.005 meV, on up to eight randomly shifted k-meshes.", "BoltzTraP2 interpolated the bands from 408 k-points that symmetry leaves distinct, and misses further points near the edges by about 1 meV. The crystal's lattice planes lie up to 8.0 Å apart, so each k-point near a band edge was put on a line of 16 across the zone, at right angles to those planes. As a check, the sums were repeated with lines of half as many, and with a Fourier series that is smoother from one line to the next, each time with other random shifts. That changes the given tables of Seebeck coefficients and conductivities by 1% or less, with a coefficient's size taken as at least 86 μV/K and at most 500. The values along an axis are null wherever it conducts under 2% as well as the best, since the fit's errors of a few meV can exceed the bands' own dispersion along it.", "The values without an axis are for grains of all orientations side by side. In so low a symmetry the axes are the conductivity's principal ones, which are found anew at each doping and temperature. It can conduct under 5% as well along the third as it does at best, so the coefficient there is of little use.", "The remaining notes are on the crystal's structure and ground state.", "Another structure of this formula, one from the Materials Project in space group C2/c, lies 45 meV per atom below the crystal."]}, "run_times": {"this_property": ["r²SCAN single point (17 atoms, 48 k-points): 7 s on 4 vCPUs (AMD EPYC).", "r²SCAN single point (17 atoms, 160 k-points): 6 s on 16 vCPUs (AMD EPYC).", "r²SCAN single point with band energies (17 atoms, 48 k-points, bands at 105 k-points): 7 s on 16 vCPUs (AMD EPYC).", "r²SCAN single point with band energies (17 atoms, 48 k-points, bands at 39 k-points): 10 s on 4 vCPUs (AMD EPYC).", "r²SCAN+SOC single point with band energies, 5 runs (17 atoms, 48 k-points): from 9 s (bands at 5 k-points) to 26 s (bands at 64 k-points) on 16 vCPUs (AMD EPYC), summing to 92 s.", "Gaussian-process model of a hybrid's correction to the bands, 3 runs: 1 to 2 s each on 4 vCPUs (AMD EPYC), summing to 5 s.", "HSE06+SOC single point with band energies, 2 runs (17 atoms, 24 k-points, light settings): 87 s (bands at 12 k-points) and 92 s (bands at 18 k-points) on 16 vCPUs (AMD EPYC).", "r²SCAN+SOC single point with band energies, 3 runs (17 atoms, 48 k-points, bands at 90 k-points): 24 s to 1.8 min each on 16 vCPUs (Intel Xeon), summing to 3.7 min.", "BoltzTraP2, band interpolation and Boltzmann transport, 3 runs (17 atoms, 11 bands): from 15 s (208 irreducible k-points) to 19 s (408 irreducible k-points) on 4 vCPUs (AMD EPYC), summing to 49 s.", "BoltzTraP2, band interpolation and search for valleys (17 atoms, 11 bands, 144 irreducible k-points): 4 s on 4 vCPUs (AMD EPYC).", "Together these used 2.3 vCPU-hours."]}}